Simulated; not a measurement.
{"material": "amorphous Fe₆₂Co₂₈Zr₁₀", "nominal_atomic_percent": {"Co": 28.0, "Fe": 62.0, "Zr": 10.0}, "how_its_cells_were_made": "The learned potential PET-OMat-S 1.0 cooled 4 melts of about 100 atoms (starting temperature 1700 to 1800 K) at 14 to 40 K/ps, with its pressure corrected to DFT's, to 45% of their starting temperature, and then to 300 K in a few ps. VASP, in r²SCAN at one k-point, with collinear spin from a ferromagnetic start, then relaxed each glass's atoms and volume at 0 K. So fast a quench leaves more disorder than a real glass has, and the composition may really crystallise or unmix.", "cell": "Number 3 of 4. One cell's values scatter about the glass's.", "atoms_in_the_cell": {"Co": 28, "Fe": 62, "Zr": 10}, "structure": {"method": "A learned potential's quench, relaxed in r²SCAN by VASP.", "cubic_cell_side_angstrom": 10.845, "positions_angstrom": {"Co": [[6.25, 6.51, 2.09], [0.38, 0.12, 9.94], [4.69, 9.47, 2.2], [9.16, 3.26, 2.04], [4.32, 5.41, 10.54], [4.75, 7.63, 0.72], [6.35, 3.73, 9.56], [1.14, 9.05, 8.56], [5.02, 0.72, 3.73], [10.73, 8.47, 10.69], [6.41, 3.85, 6.86], [7.85, 8.25, 7.7], [2.24, 4.46, 1.27], [8.42, 3.28, 8.22], [0.08, 4.07, 0.25], [1.8, 5.77, 3.64], [3.63, 7.71, 9.38], [2.95, 1.29, 9.78], [6.9, 8.42, 5.68], [10.63, 8.84, 6.41], [9.57, 6.1, 10.49], [9.56, 9.66, 8.79], [9.77, 5.19, 3.61], [7.78, 1.75, 3.26], [5.54, 2.48, 2.38], [4.93, 9.94, 10.51], [1.98, 8.09, 4.85], [8.02, 6.68, 4.14]], "Fe": [[4.28, 4.86, 2.69], [8.48, 5.42, 1.65], [9.86, 1.62, 0.54], [10.81, 0.31, 7.45], [7.13, 10.32, 9.49], [0.26, 5.97, 1.71], [7.52, 1.82, 0.17], [5.48, 5.64, 8.41], [8.66, 3.92, 10.41], [3.13, 5.73, 8.17], [3.3, 1.19, 5.56], [1.7, 10.19, 6.02], [5.33, 1.4, 10.11], [4.15, 3.18, 0.49], [4.81, 3.15, 4.92], [1.52, 4.07, 7.44], [6.7, 8.86, 3.27], [9.57, 2.91, 4.42], [4.09, 0.8, 1.3], [10.11, 7.4, 8.44], [10.76, 7.17, 4.34], [6.47, 0.22, 1.62], [3.58, 7.58, 3.13], [6.94, 6.13, 10.69], [8.67, 10.53, 2.71], [6.79, 8.8, 0.79], [2.64, 6.72, 1.19], [9.26, 6.75, 6.25], [8.88, 8.9, 4.75], [10.23, 4.89, 8.14], [7.89, 2.08, 6.02], [0.97, 6.5, 6.76], [8.38, 8.03, 10.04], [6.7, 1.62, 8.21], [5.07, 7.73, 7.2], [10.26, 2.61, 6.81], [0.95, 1.69, 5.06], [5.6, 1.22, 6.07], [1.18, 8.15, 2.43], [9.03, 1.17, 9.02], [0.18, 2.57, 9.24], [10.57, 1.3, 2.93], [5.97, 8.01, 9.36], [3.18, 2.58, 3.08], [0.78, 3.63, 3.06], [9.63, 0.49, 5.12], [0.21, 4.63, 5.47], [2.31, 3.74, 9.73], [8.65, 4.5, 6.08], [6.09, 10.07, 7.34], [7.96, 5.81, 8.43], [1.88, 1.63, 7.54], [0.12, 10.27, 1.48], [2.66, 8.05, 7.14], [6.73, 6.14, 6.31], [8.3, 10.51, 6.96], [6.46, 4.11, 1.08], [2.45, 3.56, 5.2], [0.05, 9.7, 3.93], [7.11, 10.77, 4.7], [8.91, 10.26, 0.24], [5.66, 6.9, 4.27]], "Zr": [[4.17, 2.99, 7.82], [6.98, 4.3, 3.89], [2.36, 10.65, 3.27], [1.33, 6.35, 9.82], [2.44, 9.45, 0.24], [3.81, 5.77, 5.66], [9.17, 7.96, 2.01], [1.59, 1.85, 0.93], [3.67, 10.38, 8.13], [4.43, 9.37, 5.16]]}}, "density": {"method": "The volume that VASP's r²SCAN gave after the learned potential's quench.", "known_error": "Against 31 measured amorphous metals it was 3% high on average, and its root-mean-square error in a change was 9%.", "g_per_cm3": 7.84}}